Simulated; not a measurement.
{"defect": "As in place of Ga (an antisite)", "place": "4.9 Å into the GaAs from interface 2, the lower (110) face of GaAs under HfO₂", "stack": "HfO₂ on GaAs(110)", "series": ["As on the Ga site of GaAs in a stack of HfO₂ on GaAs(110), by its depth at interface 2, the lower (110) face of GaAs under HfO₂"], "model": "The clean cell has 217 atoms and is 11.3 × 12.0 Å in the plane. It repeats 16 Å of GaAs and 11 Å of amorphous HfO₂, with no vacuum. The cell is a periodic stack of 16 Å of GaAs(110), at its own r²SCAN lattice in the plane, and 11 Å of amorphous HfO₂, of about 9.7 g/cm³. The channel's two faces have 10 As–Hf, 10 Ga–O, 2 Ga–H and 2 As–H bonds. The film has just enough oxygen to close every shell. The learned potentials NEP89 and PET-MAD melted the film and cooled it over about 160 ps, with restraints that kept the faces' chosen bonds, the layers and a small dipole, and kept it from crystallising. It was chosen from several such quenches for a clean gap and a weak field in the channel, in r²SCAN. r²SCAN made and undid 12 defects in it, to let it settle, and relaxed its atoms and its period. A real interface has many local structures, and this is only one model. Its faces' As was allowed to bond to the film's metal but not to O, which sets a large dipole. One As atom there is threefold. In HSE06 the film's bands, and probably its defects' levels with them, lie 1.1 eV lower against the channel than on a cation-terminated (001) face, and the barrier for electrons is 1.0 eV in place of 2.1.", "method": "Plane-wave PAW DFT in our DFT code, with waves that fade out about a cutoff of 510 eV and end at 561, the one k-point (¼, ¼, ¼) and 0.01 eV of Gaussian smearing. The meta-GGA r²SCAN and the screened hybrid HSE06 each relaxed all the atoms, at a fixed lattice. The learned potential PET-MAD, which knows no charge, relaxed 46 starts near this site and proposed 16 forms. Rough neutral single points, and then the relaxed states' orbitals, suggested which charges could be stable with the Fermi level between about -0.2 and 1.5 eV on HSE06's scale below. No charge past ±4 was tried, nor past ±2 in a cell that differs from the clean one only by an O atom or an added H. r²SCAN relaxed the likeliest forms, and some that were built by rule, with the charge +2, +1, 0, −1 or −2. In each charge that it held, it also relaxed any new form among the lowest two that another learned potential found from those forms and 32 or more distortions. That search had two rounds, whose starts and forms are counted together, repeats included. The second had more and other distortions, and handed up to twice as many forms to r²SCAN. HSE06 relaxed the lowest of them and further starts, with the charge +2, +1, 0, −1 or −2. Each charge's lowest state was then solved again, in every functional, with a free spin and a search for lower electronic states. A charge counts only if it stays at the defect. Its periodic images are removed by this study's own solution of Komsa and Pasquarello's model, with a Gaussian charge and a fitted dipole between layers of calculated permittivity, lined up at the far atoms. As a check, HSE06 relaxed each state again in a cell of twice the area, without that search. A layer's band edges are calculated apart, in the same functional on a k-mesh, and lined up by the potential at its inner atoms. They are the bulk material's, and lack a thin layer's confinement, though a monolayer's are those of the lone sheet. A crystal's have r²SCAN's shift from spin–orbit coupling, which nothing else has, and a glass's lie in the tails of its bands. No energy has vibrations or temperature.", "known_errors": "Against 10 measured levels of dangling bonds at Si and SiC under SiO₂, HSE06 was 0.58 eV off on average (28% of the gap). That failed our check, as it did no better between like cases than predicting no change. On Si its +1/0 levels were on average 0.31 eV too low (28%), and its 0/−1 levels 0.13 eV too high (12%). On SiC those of a C adatom over a second-layer C, which may not be the measured centre, were 2.01 eV too high (62%). Against 46 measured levels of main-group defects in bulk crystals, placed in the middle of such stacks' channels, HSE06 gave a value for 43, and was 0.13 eV off on average (7% of the gap). That missed our marks, but beat predicting no change between like cases. Against 24 measured levels of transition metals placed likewise, HSE06 was 0.18 eV off on average (13% of the gap). That passed our check. Against 9 measured levels in insulators, which are less surely assigned, HSE06 gave a value for 7, and was 0.54 eV off on average (8% of the insulator's calculated gap), mostly too low. That missed our marks, but beat predicting no change between like cases. Against 36 measured valence offsets at insulators, HSE06 was 0.73 eV off on average (36% of their size), mostly too low. That missed our marks, but beat predicting no change between like cases. HSE06's isotropic hyperfine couplings were a median of 22% from 9 measured ones. That missed our marks, but beat predicting no change between like cases. This stack's HSE06 barrier for holes from GaAs into amorphous HfO₂, as a mean over its interfaces, is 0.92 eV (38%) over the median of 3 laboratories' measurements, which span 0.8 eV. This stack's HSE06 barrier for electrons from the valence edge of GaAs into amorphous HfO₂, as a mean over its interfaces, is 1.04 eV (32%) under one laboratory's measurement. A 4×4 k-mesh moved r²SCAN's formation energies of seven defects by up to 0.03 eV (about 1%) in a stack on Si that is 12 Å wide, and a Si vacancy's by 0.18 eV (about 5%) in one of 11 Å. The search for forms had one round unless the method says two, and it can miss a lower one, above all in a glass. After one round, a harder search put some charge over 0.1 eV lower in r²SCAN in 18 of 70 random defects, by 0.55 eV on average (19% of those formation energies) and up to 1.3. After two, a third round did so in 8 of 50 others, by 0.47 eV on average (23% of those formation energies) and up to 1.0. A state with fewer than two unpaired electrons had our DFT code's light search for lower electronic states, and its standard one lowered none of 180 such states. In 139 defects, VASP's r²SCAN levels on the same structures differed by 0.02 eV on average (0.8% of the first layer's HSE06 gap).", "notes": ["At a level outside the gap of GaAs, one of the two charges would in time give its carrier to those bands. It stays at the defect here, since this thin cell's gap is wider or its own atoms hold it."], "conventions": "Edges, levels and orbitals count from each functional's own valence edge of GaAs, where that layer comes nearest to the defect. A formation energy has the Fermi level there, and exchanges atoms with grey As and α-Ga. A solid element has its r²SCAN structure, with rVV10 for As, a dense k-mesh, and no spin unless it's Cr, Mn, Fe, Co or Ni. A hybrid's energy for a metal is a doubtful zero, as the program often warned there of an unstable state, and its search lowered Co and Ni by 0.1 to 0.3 eV an atom. Atoms keep their numbers in the clean stack. The near atoms' places count from the defect's centre, with z across the layers. Each is at its periodic image nearest that, so a bond may cross the cell's edge. An IAO charge is an atom's charge in our DFT code's intrinsic atomic orbitals. A distortion includes any shift of whole layers against each other, which so small a cell can exaggerate.", "the_site_in_the_clean_stack_in_HSE06": {"atoms": [{"atom": "Ga30", "bonds_angstrom": ["As 2.456", "As 2.459", "As 2.472", "As 2.490"], "bond_angles_degrees": [104.9, 109.4, 109.6, 110.2, 110.3, 112.2], "iao_charge": 0.09}]}, "band_edges_eV": {"HSE06": {"GaAs": {"valence": 0.0, "conduction": 1.25}, "amorphous HfO₂": {"valence": -3.16, "conduction": 2.39}}, "HISS": {"GaAs": {"valence": 0.0, "conduction": 1.62}, "amorphous HfO₂": {"valence": -3.59, "conduction": 2.76}}, "TASK": {"GaAs": {"valence": 0.0, "conduction": 1.56}, "amorphous HfO₂": {"valence": -2.81, "conduction": 2.51}}, "r²SCAN": {"GaAs": {"valence": 0.0, "conduction": 0.85}, "amorphous HfO₂": {"valence": -2.62, "conduction": 1.82}}, "G₀W₀ from HSE06, in the bulk crystal, on HSE06's scale, with no like correction to the defect's levels": {"known_error": "G₀W₀'s edges aren't shown to be better than the hybrids'. It has no vertex terms or vibrations, its gap of Si is 1.41 eV, or 26% over the 1.12 measured at room temperature, and a start from r²SCAN made seven crystals' gaps 6 to 15% narrower.", "GaAs": {"valence": -0.58, "conduction": 0.91}}}, "lowest held charges as the Fermi level rises through the gap of GaAs": {"HSE06": ["+2", "+1", "0", "−2"], "HISS": ["+2", "+1", "0", "−2"], "TASK": ["+2", "+1", "0", "−2"], "r²SCAN": ["+1", "0"]}, "charge_transition_levels": [{"charges": "+2/+1", "eV": {"HSE06": 0.26, "HISS": 0.44, "TASK": 0.18, "r²SCAN": 0.0}, "against GaAs": {"in the gap": ["HSE06", "HISS", "TASK", "r²SCAN"]}, "in_HSE06": {"both_charges_can_be_the_lowest": true, "mass_weighted_distortion_angstrom_root_u": 2.8, "from the edges of GaAs, eV": {"over_valence": 0.26, "under_conduction": 0.98}, "from the edges of amorphous HfO₂, eV": {"over_valence": 3.43, "under_conduction": 2.13}, "at the fixed atoms of charge +2": {"vertical_level_eV": 0.5, "relaxation_energy_eV": 0.23}, "at the fixed atoms of charge +1": {"vertical_level_eV": 0.04, "relaxation_energy_eV": 0.22}, "eV in a cell of twice the area": 0.3}}, {"charges": "+1/0", "eV": {"HSE06": 0.63, "HISS": 0.84, "TASK": 0.6, "r²SCAN": 0.39}, "against GaAs": {"in the gap": ["HSE06", "HISS", "TASK", "r²SCAN"]}, "in_HSE06": {"both_charges_can_be_the_lowest": true, "mass_weighted_distortion_angstrom_root_u": 2.7, "from the edges of GaAs, eV": {"over_valence": 0.63, "under_conduction": 0.62}, "from the edges of amorphous HfO₂, eV": {"over_valence": 3.8, "under_conduction": 1.76}, "at the fixed atoms of charge +1": {"vertical_level_eV": 0.82, "relaxation_energy_eV": 0.18}, "at the fixed atoms of charge 0": {"vertical_level_eV": 0.46, "relaxation_energy_eV": 0.18}, "eV in a cell of twice the area": 0.65}}, {"charges": "0/−1", "eV": {"HSE06": 1.57, "HISS": 1.79, "TASK": 1.44, "r²SCAN": 1.31}, "against GaAs": {"over the conduction edge": ["HSE06", "HISS", "r²SCAN"], "in the gap": ["TASK"]}, "in_HSE06": {"both_charges_can_be_the_lowest": false, "mass_weighted_distortion_angstrom_root_u": 13.0, "note": "The two charges differ in their bonds, so the distortion and any relaxation energy include that rebonding, which may have a barrier.", "from the edges of GaAs, eV": {"over_valence": 1.57, "under_conduction": -0.32}, "from the edges of amorphous HfO₂, eV": {"over_valence": 4.74, "under_conduction": 0.82}, "at the fixed atoms of charge −1": {"vertical_level_eV": 0.37, "relaxation_energy_eV": 1.2}, "eV in a cell of twice the area": 1.57}}, {"charges": "0/−2", "eV": {"HSE06": 1.25, "HISS": 1.46, "TASK": 1.18, "r²SCAN": 1.02}, "against GaAs": {"over the conduction edge": ["HSE06", "r²SCAN"], "in the gap": ["HISS", "TASK"]}, "in_HSE06": {"both_charges_can_be_the_lowest": true, "mass_weighted_distortion_angstrom_root_u": 14.5, "note": "The two charges differ in their bonds, so the distortion and any relaxation energy include that rebonding, which may have a barrier.", "from the edges of GaAs, eV": {"over_valence": 1.25, "under_conduction": 0.0}, "from the edges of amorphous HfO₂, eV": {"over_valence": 4.41, "under_conduction": 1.15}, "eV in a cell of twice the area": 1.25}}, {"charges": "−1/−2", "eV": {"HSE06": 0.92, "HISS": 1.13, "TASK": 0.91, "r²SCAN": 0.72}, "against GaAs": {"in the gap": ["HSE06", "HISS", "TASK", "r²SCAN"]}, "in_HSE06": {"both_charges_can_be_the_lowest": false, "mass_weighted_distortion_angstrom_root_u": 3.8, "from the edges of GaAs, eV": {"over_valence": 0.92, "under_conduction": 0.33}, "from the edges of amorphous HfO₂, eV": {"over_valence": 4.08, "under_conduction": 1.47}, "at the fixed atoms of charge −1": {"vertical_level_eV": 1.26, "relaxation_energy_eV": 0.34}, "at the fixed atoms of charge −2": {"vertical_level_eV": 0.59, "relaxation_energy_eV": 0.33}, "eV in a cell of twice the area": 0.94}}], "U = E(q+1) + E(q−1) − 2E(q), in eV, by q": {"+1": {"HSE06": 0.37, "HISS": 0.4, "TASK": 0.41, "r²SCAN": 0.4}, "0": {"HSE06": 0.94, "HISS": 0.94, "TASK": 0.85, "r²SCAN": 0.92}, "−1": {"HSE06": -0.65, "HISS": -0.65, "TASK": -0.53, "r²SCAN": -0.6}}, "charge_states": [{"charge": "+2", "formation_energy_eV": {"HSE06": 1.56, "HISS": 1.41, "r²SCAN": 1.96}, "in_HSE06": {"net_spin_moment_mu_B": 0, "atoms": [{"atom": "As218", "bonds_angstrom": {"As41": 2.47, "As25": 2.482, "As26": 2.492, "As16": 2.504}, "bond_angles_degrees": [105.5, 108.5, 109.8, 109.9, 110.5, 112.5], "iao_charge": 0.3}], "new_bonds_angstrom": {"As16–As218": 2.5, "As25–As218": 2.48, "As26–As218": 2.49, "As41–As218": 2.47}, "largest_move_of_a_host_atom_angstrom": {"within 5 Å": 0.1, "beyond": 0.07}, "localised_orbitals": [{"eV": 0.43, "spin": "both", "filling": 0.0, "share_on_the_near_atoms": 0.74, "largest_shares": {"As16": 0.14, "As26": 0.12, "As25": 0.12, "As218": 0.12}}, {"eV": 1.38, "spin": "both", "filling": 0.0, "share_on_the_near_atoms": 0.59, "largest_shares": {"As218": 0.18, "As25": 0.07, "As26": 0.05, "Ga13": 0.05}}], "included_correction_for_periodic_images_eV": 0.25, "near_atoms_angstrom": {"As218": [0.03, 0.04, 0.03], "As26": [-1.38, -2.01, 0.19], "As25": [-1.4, 2.06, 0.06], "As16": [1.48, 0.05, -2.01], "As41": [1.42, 0.03, 2.07], "Ga4": [-0.25, -0.05, -3.84], "Ga15": [-2.94, -1.96, -1.72], "Ga21": [2.89, -1.99, -1.85], "Ga28": [0.16, 4.03, 0.07], "Ga13": [-2.84, 2.05, -2.03], "Ga27": [0.09, -4.04, 0.1], "Ga46": [2.88, 2.07, 1.98], "Ga40": [-2.83, 2.0, 2.15], "Ga48": [2.86, -2.03, 2.09], "Ga42": [-2.84, -1.97, 2.22], "Ga52": [-0.06, 0.03, 4.12], "Ga19": [3.05, 2.09, -2.15]}}, "change of HSE06's formation energy in a cell of twice the area, eV": -0.04}, {"charge": "+1", "formation_energy_eV": {"HSE06": 1.83, "HISS": 1.85, "r²SCAN": 1.96}, "in_HSE06": {"net_spin_moment_mu_B": 1, "atoms": [{"atom": "As218", "bonds_angstrom": {"As41": 2.506, "As25": 2.526, "As26": 2.54, "As16": 2.651}, "bond_angles_degrees": [104.3, 107.2, 109.4, 110.3, 110.3, 115.0], "iao_charge": 0.22}], "new_bonds_angstrom": {"As16–As218": 2.65, "As25–As218": 2.53, "As26–As218": 2.54, "As41–As218": 2.51}, "largest_move_of_a_host_atom_angstrom": {"within 5 Å": 0.16, "beyond": 0.04}, "hirshfeld_spins": {"As16": 0.25, "As26": 0.14, "As25": 0.12, "As41": 0.09}, "hyperfine_couplings_MHz": [{"atom": "As218", "isotope": "As-75", "isotropic": 2614.8, "principal_values": [2598.0, 2619.0, 2627.5]}, {"atom": "As16", "isotope": "As-75", "isotropic": 280.8, "principal_values": [189.5, 191.4, 461.5]}, {"atom": "As26", "isotope": "As-75", "isotropic": 171.2, "principal_values": [119.0, 122.7, 272.0]}, {"atom": "As25", "isotope": "As-75", "isotropic": 84.7, "principal_values": [40.4, 43.0, 170.8]}], "localised_orbitals": [{"eV": 0.11, "spin": "up", "filling": 1.0, "share_on_the_near_atoms": 0.74, "largest_shares": {"As16": 0.19, "As26": 0.12, "As218": 0.12, "As25": 0.1}}, {"eV": 0.76, "spin": "down", "filling": 0.0, "share_on_the_near_atoms": 0.74, "largest_shares": {"As16": 0.17, "As26": 0.12, "As218": 0.11, "As25": 0.11}}], "included_correction_for_periodic_images_eV": 0.06, "near_atoms_angstrom": {"As218": [0.02, 0.03, 0.01], "As26": [-1.44, -2.05, 0.23], "As41": [1.4, 0.03, 2.1], "As25": [-1.44, 2.09, 0.08], "As16": [1.58, 0.08, -2.13], "Ga4": [-0.19, -0.03, -3.84], "Ga15": [-2.93, -1.98, -1.7], "Ga21": [2.89, -1.97, -1.89], "Ga28": [0.12, 4.01, 0.07], "Ga46": [2.85, 2.04, 1.97], "Ga13": [-2.83, 2.06, -2.0], "Ga27": [0.05, -4.03, 0.11], "Ga48": [2.83, -2.01, 2.08], "Ga40": [-2.85, 2.02, 2.14], "Ga52": [-0.06, 0.03, 4.12], "Ga42": [-2.88, -2.0, 2.22], "Ga19": [3.07, 2.08, -2.21]}}, "change of HSE06's formation energy in a cell of twice the area, eV": -0.01, "higher_forms_without_the_electronic_search": {"r²SCAN": [{"eV_higher": 1.15, "net_spin_moment_mu_B": 1, "new_bonds_angstrom": {"As16–As218": 2.5, "As26–As218": 2.47, "As41–As218": 2.46}}]}}, {"charge": "0", "formation_energy_eV": {"HSE06": 2.46, "HISS": 2.69, "r²SCAN": 2.35}, "in_HSE06": {"net_spin_moment_mu_B": 0, "atoms": [{"atom": "As218", "bonds_angstrom": {"As41": 2.535, "As25": 2.553, "As26": 2.57, "As16": 2.749}, "bond_angles_degrees": [103.5, 106.0, 108.8, 109.7, 110.1, 118.0], "iao_charge": 0.17}], "new_bonds_angstrom": {"As16–As218": 2.75, "As25–As218": 2.55, "As26–As218": 2.57, "As41–As218": 2.53}, "largest_move_of_a_host_atom_angstrom": {"within 5 Å": 0.26, "beyond": 0.11}, "localised_orbitals": [{"eV": 0.51, "spin": "both", "filling": 1.0, "share_on_the_near_atoms": 0.74, "largest_shares": {"As16": 0.22, "As26": 0.12, "As218": 0.11, "As25": 0.09}}], "included_correction_for_periodic_images_eV": 0.0, "near_atoms_angstrom": {"As218": [0.0, 0.0, 0.0], "As41": [1.39, 0.02, 2.12], "As25": [-1.47, 2.09, 0.1], "As26": [-1.49, -2.07, 0.28], "As16": [1.64, 0.12, -2.2], "Ga4": [-0.12, 0.0, -3.84], "Ga15": [-2.92, -1.99, -1.67], "Ga21": [2.89, -1.92, -1.94], "Ga28": [0.1, 3.98, 0.06], "Ga46": [2.83, 2.02, 1.97], "Ga13": [-2.82, 2.06, -1.98], "Ga27": [0.01, -4.02, 0.11], "Ga48": [2.81, -2.0, 2.08], "Ga40": [-2.87, 2.02, 2.12], "Ga52": [-0.06, 0.02, 4.12], "Ga42": [-2.93, -2.05, 2.23], "Ga19": [3.09, 2.08, -2.28]}}, "change of HSE06's formation energy in a cell of twice the area, eV": 0.0, "higher_forms_without_the_electronic_search": {"r²SCAN": [{"eV_higher": 0.37, "net_spin_moment_mu_B": 0, "new_bonds_angstrom": {"As16–As218": 2.48, "As25–As218": 2.47, "As41–As218": 2.48}}, {"eV_higher": 0.41, "net_spin_moment_mu_B": 0, "new_bonds_angstrom": {"As25–As218": 2.47, "As26–As218": 2.45, "As41–As218": 2.45}}, {"eV_higher": 0.5, "net_spin_moment_mu_B": 0, "new_bonds_angstrom": {"As16–As218": 2.5, "As25–As218": 2.46, "As26–As218": 2.48}}]}}, {"charge": "−1", "formation_energy_eV": {"HSE06": 4.03, "HISS": 4.48, "r²SCAN": 3.66}, "in_HSE06": {"net_spin_moment_mu_B": 1, "atoms": [{"atom": "As218", "bonds_angstrom": {"As25": 2.464, "As26": 2.468, "Ga4": 2.666}, "bond_angles_degrees": [99.1, 101.1, 110.5], "iao_charge": 0.09}, {"atom": "As41", "bonds_angstrom": {"Ga48": 2.445, "Ga52": 2.446, "Ga46": 2.45}, "bond_angles_degrees": [106.3, 107.8, 109.9], "iao_charge": -0.1, "iao_charge_in_the_clean_stack": -0.08}, {"atom": "Ga4", "bonds_angstrom": {"As16": 2.385, "As3": 2.451, "As6": 2.487, "As218": 2.666}, "bond_angles_degrees": [89.7, 106.1, 108.4, 114.1, 116.4, 120.2], "iao_charge": 0.08, "iao_charge_in_the_clean_stack": 0.33}, {"atom": "O105", "bonds_angstrom": {"Hf200": 1.937, "Hf177": 1.951}, "bond_angles_degrees": [112.5], "iao_charge": -0.71, "iao_charge_in_the_clean_stack": -0.75}, {"atom": "O125", "bonds_angstrom": {"Hf177": 2.03, "Hf168": 2.182, "Hf198": 2.198}, "bond_angles_degrees": [102.9, 117.6, 136.7], "iao_charge": -0.79, "iao_charge_in_the_clean_stack": -0.8}, {"atom": "Hf200", "bonds_angstrom": {"O105": 1.937, "O153": 1.985, "O167": 1.997, "O189": 2.056, "O138": 2.301}, "iao_charge": 1.56, "iao_charge_in_the_clean_stack": 1.59}], "new_bonds_angstrom": {"Ga4–As218": 2.67, "As25–As218": 2.46, "As26–As218": 2.47}, "broken_bonds_angstrom": {"Ga4–O105": 3.02, "O125–Hf200": 3.02}, "largest_move_of_a_host_atom_angstrom": {"within 5 Å": 1.29, "beyond": 0.29}, "hirshfeld_spins": {"As41": 0.27, "As218": 0.23, "Ga4": 0.1}, "hyperfine_couplings_MHz": [{"atom": "As41", "isotope": "As-75", "isotropic": 725.1, "principal_values": [631.5, 635.2, 908.6]}, {"atom": "As218", "isotope": "As-75", "isotropic": 442.7, "principal_values": [371.6, 376.5, 580.0]}, {"atom": "Ga4", "isotope": "Ga-69", "isotropic": 131.9, "principal_values": [98.6, 98.7, 198.5]}, {"atom": "Ga52", "isotope": "Ga-69", "isotropic": 47.0, "principal_values": [38.5, 40.0, 62.5]}], "localised_orbitals": [{"eV": 0.4, "spin": "up", "filling": 1.0, "share_on_the_near_atoms": 0.68, "largest_shares": {"As41": 0.21, "As218": 0.2, "Ga4": 0.1, "As16": 0.07}}, {"eV": 1.23, "spin": "down", "filling": 0.0, "share_on_the_near_atoms": 0.65, "largest_shares": {"As41": 0.22, "As218": 0.18, "Ga4": 0.1, "Ga52": 0.04}}], "included_correction_for_periodic_images_eV": 0.02, "near_atoms_angstrom": {"As218": [-0.21, 0.05, -0.38], "As41": [1.33, 0.02, 2.03], "As26": [-1.5, -1.98, 0.19], "As25": [-1.54, 2.07, 0.08], "Ga4": [-0.37, 0.03, -3.04], "As16": [2.01, -0.01, -3.17], "Ga21": [2.87, -1.87, -1.93], "Ga46": [2.8, 1.98, 1.99], "Ga27": [0.03, -3.96, 0.1], "Ga28": [0.09, 3.97, 0.07], "Ga48": [2.79, -1.94, 2.11], "Ga15": [-3.0, -2.01, -1.72], "Ga52": [-0.01, 0.03, 4.08], "Ga40": [-2.88, 2.03, 2.15], "Ga13": [-2.95, 2.13, -1.96], "Ga42": [-2.89, -1.97, 2.21], "Ga19": [3.03, 1.99, -2.25], "As6": [-1.55, -2.07, -3.64], "As3": [-1.62, 1.92, -3.98], "O105": [0.59, -0.49, -5.85], "Hf177": [-0.27, -2.18, -6.29], "Hf200": [0.6, 0.76, -7.33], "O167": [-1.14, 1.73, -7.17], "O153": [1.86, 2.29, -7.34], "O138": [2.68, -0.15, -7.68], "O125": [0.73, -2.17, -8.06], "Hf198": [2.92, -2.12, -7.98], "O189": [0.23, 0.27, -9.3], "Hf168": [0.3, -1.63, -10.13]}}, "change of HSE06's formation energy in a cell of twice the area, eV": 0.0, "higher_forms_without_the_electronic_search": {"HSE06": [{"eV_higher": 0.04, "net_spin_moment_mu_B": 1, "new_bonds_angstrom": {"Ga4–As218": 2.51, "As16–As218": 2.61, "As25–As218": 2.49, "As26–As218": 2.54}, "broken_bonds_angstrom": {"Ga4–O105": 2.93, "O125–Hf200": 2.94}}], "r²SCAN": [{"eV_higher": 0.05, "net_spin_moment_mu_B": 1, "new_bonds_angstrom": {"Ga4–As218": 2.5, "As16–As218": 2.63, "As25–As218": 2.5, "As26–As218": 2.55}, "broken_bonds_angstrom": {"Ga4–O105": 2.94, "O125–Hf200": 2.97}}, {"eV_higher": 0.1, "net_spin_moment_mu_B": 1, "new_bonds_angstrom": {"As16–As218": 2.71, "As26–As218": 2.53, "As41–As218": 2.5}}, {"eV_higher": 0.21, "net_spin_moment_mu_B": 1, "new_bonds_angstrom": {"As25–As218": 2.55, "As26–As218": 2.48, "As41–As218": 2.51}}]}}, {"charge": "−2", "formation_energy_eV": {"HSE06": 4.95, "HISS": 5.61, "r²SCAN": 4.38}, "in_HSE06": {"net_spin_moment_mu_B": 0, "atoms": [{"atom": "As218", "bonds_angstrom": {"Ga4": 2.458, "As25": 2.468, "As26": 2.485}, "bond_angles_degrees": [101.4, 103.4, 108.5], "iao_charge": 0.04}, {"atom": "Ga4", "bonds_angstrom": {"As16": 2.437, "As3": 2.454, "As218": 2.458, "As6": 2.49}, "bond_angles_degrees": [87.5, 108.4, 110.7, 113.5, 116.6, 118.1], "iao_charge": 0.03, "iao_charge_in_the_clean_stack": 0.33}, {"atom": "O105", "bonds_angstrom": {"Hf200": 1.929, "Hf177": 1.948}, "bond_angles_degrees": [113.6], "iao_charge": -0.7, "iao_charge_in_the_clean_stack": -0.75}, {"atom": "O125", "bonds_angstrom": {"Hf177": 2.045, "Hf168": 2.173, "Hf198": 2.19}, "bond_angles_degrees": [103.0, 117.6, 136.2], "iao_charge": -0.8, "iao_charge_in_the_clean_stack": -0.8}, {"atom": "Hf200", "bonds_angstrom": {"O105": 1.929, "O153": 1.986, "O167": 1.995, "O189": 2.055, "O138": 2.313}, "iao_charge": 1.56, "iao_charge_in_the_clean_stack": 1.59}], "new_bonds_angstrom": {"Ga4–As218": 2.46, "As25–As218": 2.47, "As26–As218": 2.48}, "broken_bonds_angstrom": {"Ga4–O105": 3.1, "O125–Hf200": 3.05}, "largest_move_of_a_host_atom_angstrom": {"within 5 Å": 1.28, "beyond": 0.32}, "localised_orbitals": [{"eV": 0.6, "spin": "both", "filling": 1.0, "share_on_the_near_atoms": 0.66, "largest_shares": {"As41": 0.24, "As218": 0.19, "Ga4": 0.09, "As16": 0.04}}], "included_correction_for_periodic_images_eV": 0.21, "near_atoms_angstrom": {"As218": [-0.23, 0.08, -0.59], "As41": [1.29, 0.0, 2.06], "As26": [-1.48, -1.94, 0.15], "As25": [-1.54, 2.08, 0.02], "Ga4": [-0.51, 0.06, -3.04], "As16": [1.93, 0.0, -3.2], "Ga21": [2.82, -1.82, -1.91], "Ga27": [0.02, -3.93, 0.11], "Ga46": [2.78, 1.91, 2.04], "Ga28": [0.07, 3.97, 0.07], "Ga48": [2.78, -1.88, 2.17], "Ga15": [-3.01, -2.01, -1.73], "Ga40": [-2.85, 2.02, 2.12], "Ga42": [-2.85, -1.95, 2.18], "Ga52": [0.08, 0.03, 4.12], "Ga13": [-2.98, 2.16, -1.99], "Ga19": [2.98, 1.97, -2.24], "As6": [-1.59, -2.09, -3.68], "As3": [-1.69, 1.96, -4.03], "O105": [0.59, -0.49, -5.88], "Hf177": [-0.3, -2.18, -6.3], "Hf200": [0.58, 0.77, -7.35], "O167": [-1.15, 1.73, -7.19], "O153": [1.86, 2.29, -7.35], "O138": [2.68, -0.16, -7.7], "O125": [0.72, -2.19, -8.07], "Hf198": [2.91, -2.13, -7.99], "O189": [0.22, 0.27, -9.31], "Hf168": [0.3, -1.64, -10.13]}}, "change of HSE06's formation energy in a cell of twice the area, eV": 0.02, "higher_forms_without_the_electronic_search": {"HSE06": [{"eV_higher": 0.11, "net_spin_moment_mu_B": 0, "new_bonds_angstrom": {"Ga21–As218": 2.48, "As26–As218": 2.46, "As41–As218": 2.46, "H110–Hf152": 2.22}, "broken_bonds_angstrom": {"As12–Ga21": 4.26}}], "r²SCAN": [{"eV_higher": 0.06, "net_spin_moment_mu_B": 0, "new_bonds_angstrom": {"Ga21–As218": 2.48, "As26–As218": 2.47, "As41–As218": 2.47, "H110–Hf152": 2.19}, "broken_bonds_angstrom": {"As12–Ga21": 4.31}}, {"eV_higher": 0.83, "net_spin_moment_mu_B": 0, "new_bonds_angstrom": {"As26–As218": 2.47, "Ga40–As218": 2.53, "As41–As218": 2.5}, "broken_bonds_angstrom": {"Ga40–As45": 3.04}}]}}], "to_add_to_HSE06's_formation_energies_eV": {"with Ga from GaAs that is in equilibrium with the element As": -0.93, "with As from GaAs that is in equilibrium with the element Ga": 0.93}, "agreement_of_the_functionals": {"formation_energies_of_one_sign": "5 of 5"}, "run_times": ["r²SCAN relaxation in our DFT code, 12 runs (217 atoms): 143 to 1,296 s each on 16 vCPUs (AMD EPYC, AMD EPYC 9755, Intel Xeon, Intel Xeon 6975P-C).", "search of the defect's forms with the learned potential PET-MAD, 2 runs (217 atoms): 118 to 137 s each on 16 vCPUs (AMD EPYC, Intel Xeon).", "r²SCAN single point with a search for lower states in our DFT code, 6 runs (217 atoms): 282 to 1,593 s each on 32 vCPUs (AMD EPYC, Intel Xeon).", "r²SCAN rough single points on the proposed forms in our DFT code, 4 runs (217 atoms): 267 to 552 s each on 16 vCPUs (AMD EPYC, Intel Xeon).", "r²SCAN relaxation in our DFT code, 8 runs (217 atoms): 227 to 568 s each on 32 vCPUs (AMD EPYC, Intel Xeon).", "relaxations with a learned potential, and not DFT, 10 runs (217 atoms): 3 to 12 s each on one shared H100.", "r²SCAN relaxation in our DFT code, 13 runs (217 atoms): 14 to 35 s each on one H100.", "HSE06 relaxation in our DFT code (217 atoms): 416 s on 32 vCPUs (AMD EPYC).", "HSE06 single point with a search for lower states in our DFT code, 13 runs (217 atoms): 63 to 91 s each on one H100.", "HSE06 relaxation in our DFT code, 12 runs (217 to 434 atoms): 22 to 159 s each on one H100.", "HISS single point with a search for lower states in our DFT code, 5 runs (217 atoms): 79 to 94 s each on one H100.", "HISS single point with a search for lower states in our DFT code (217 atoms): 97 s on one H200.", "TASK single point with a search for lower states in our DFT code, 5 runs (217 atoms): 19 to 32 s each on one H100.", "TASK single point with a search for lower states in our DFT code (217 atoms): 24 s on one H200.", "HSE06 relaxation in our DFT code (434 atoms): 2,775 s on 60 vCPUs (AMD EPYC)."]}